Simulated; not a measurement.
{"formula": "KTmCl4", "space_group": "C2/c", "property": "refractive index and optical absorption", "method": {"name": "r²SCAN+rVV10 by independent particles, moved to HSE06's gap, without excitons, local fields, phonons or spin–orbit coupling", "program": "our DFT code", "known_error": "We have no test with 4f electrons held in the core, and in our tests on 54 other crystals with direct gaps over 1.2 eV, it missed the refractive index measured below the gap by 3% on average."}, "notes": ["The 4f electrons of Tm are held in the core, so every transition from or to them is missing, and the real crystal can absorb light below these onsets.", "The onsets rest on HSE06's gap, which is too narrow in such halides, and leave out excitons, which lower a real edge and so take back part of that error. In our tests on five, that gap lay from 1.5 eV under the measured edge of absorption to 0.3 above it.", "Coordinates of k are in the reciprocal axes of the conventional cell.", "The remaining notes are on the crystal's structure and ground state.", "Tm is calculated as trivalent, with its 4f electrons held in the core, so their moment and levels are left out. Its PAW file is pslibrary's, regenerated with an added f projector that was set by agreement with VASP.", "Tm's empty 4f level may really lie below the conduction band, and narrow the gap.", "The gap in r²SCAN+rVV10 is usually too narrow, unless a real 4f level lies inside it."], "structure": {"cell": {"a": 7.424, "b": 17.262, "c": 6.318, "beta": 110.94}, "sites": [["K", "4e", 0, 0.183, 0.25], ["Tm", "4e", 0, 0.4299, 0.25], ["Cl", "8f", 0.207, 0.4536, 0.6738], ["Cl", "8f", 0.2371, 0.3296, 0.2237]], "relaxed_in": "r²SCAN+rVV10", "starting_structure": "a calculated one from the Alexandria database"}, "values": {"refractive_index_at_long_wavelengths": 1.63, "electronic_permittivity": 2.65, "refractive_index_at_589_nm": 1.65, "refractive_index_at_589_nm_by_polarisation": {"at 5° from c": 1.64, "nearly perpendicular to the bc plane": 1.65, "along b": 1.66}, "birefringence_at_long_wavelengths": 0.021, "birefringence_at_589_nm": 0.022, "abbe_number": 44, "onset_of_direct_absorption_at_1_per_μm_eV": 6.67, "onset_above_band_gap_eV": 0.18, "onset_of_direct_absorption_at_10_per_μm_eV": 6.86, "direct_absorption_at_589_nm_per_μm": 0, "efficiency_of_an_ideal_solar_cell_0.5_μm_thick_by_direct_absorption_percent": 0.0}, "ground_state": {"method": "r²SCAN+rVV10", "program": "our DFT code", "energy_above_hull_meV_per_atom": 47, "magnetic_order_without_4f_moments": "none"}, "notes_on_the_results": {"notes": ["Every transition is moved up by 0.88 eV, which makes the least direct gap 6.53 eV, as in HSE06. The band gap in HSE06 is 6.49 eV, and without phonons nothing is absorbed between the two.", "The transition across r²SCAN+rVV10's least direct gap, at a point near k = (0.08, 1, −0.42), is forbidden or nearly so: its Kane energy 2|p|²/m is under 0.01 eV. The first transition at that point whose mean Kane energy is 1 eV or more lies 0.54 eV higher.", "Some polarisation reaches 1 per μm at 6.63 eV, and at 6.77 eV all of them do, a spread of 0.13 eV. The first polarisation lies nearly perpendicular to the bc plane and the last along b, 90° apart.", "Up to 14 eV, the mean ε₂, smoothed by 0.1 eV, has peaks of 4.0 at 7.6 eV, 3.9 at 10.0 eV and 2.8 at 12.5 eV."]}, "run_times": {"this_property": ["Our DFT code, HSE06 single point with band energies (12 atoms, 20 k-points, bands at 5 k-points): 59 s on 16 vCPUs (AMD EPYC).", "Our DFT code, r²SCAN+rVV10 single point with independent-particle optics (12 atoms, 48 k-points, 24-point k-mesh for the optics, 130 bands, k·p interpolation between the k-points): 92 s on 4 vCPUs (Intel Xeon).", "Our DFT code, r²SCAN+rVV10 single point with independent-particle optics (12 atoms, 48 k-points, 1 k-point for the optics, 51 empty bands): 54 s on 4 vCPUs (Intel Xeon).", "Together these used 25 vCPU-minutes."]}}